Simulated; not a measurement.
{"formula": "AcCuAsH", "space_group": "P3m1", "property": "band gap", "method": {"name": "HSE06, without phonons or spin–orbit coupling, but for the values that name the coupling", "program": "dft", "known_error": "In our tests on 80 compounds of Cu or Ag, HSE06 missed the measured gap by 0.35 eV on average, and was usually too narrow."}, "notes": ["The change that spin–orbit coupling makes to the gap is from HSE06 made self-consistent with it."], "values": {"band_gap_eV": 0.82, "gap_type": "indirect", "valence_top_at": "A", "conduction_bottom_at": "Γ", "least_direct_gap_eV": 1.59, "least_direct_gap_at": "Γ", "band_gap_with_spin_orbit_eV": 0.78, "least_direct_gap_with_spin_orbit_eV": 1.56}, "structure": {"cell": {"a": 4.286, "c": 4.54}, "sites": [["Ac", "1a", 0, 0, 0], ["Cu", "1b", "1/3", "2/3", 0.4551], ["As", "1c", "2/3", "1/3", 0.5281], ["H", "1b", "1/3", "2/3", 0.0774]], "relaxed_in": "r²SCAN", "starting_structure": "a calculated one from the Alexandria database"}, "ground_state": {"method": "r²SCAN", "program": "dft", "energy_above_hull_meV_per_atom": 0, "band_gap_eV": 0.41, "band_gap_with_spin_orbit_eV": 0.4, "magnetic_order": "none"}, "run_times": {"this_property": ["HSE06 single point with band energies (4 atoms, 243 k-points, bands at 1 k-point): 16 s on 16 vCPUs (Intel Xeon).", "HSE06 single point, 2 runs (4 atoms): 13 s (4×4×4 k-mesh) and 16 s (243 k-points) on 16 vCPUs (Intel Xeon).", "HSE06+SOC single point (4 atoms, 4×4×4 k-mesh): 2.1 min on 16 vCPUs (Intel Xeon).", "Together these used 46 vCPU-minutes."]}}